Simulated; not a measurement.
{"title": "SnH₃* → SnH* + H₂(g), at the two atoms of one dimer (Si–SnH₃ and Si–H) on otherwise H-covered Si(001)-2×1", "sort": "elimination from an adsorbed fragment", "process": "epitaxy on Si from the vapour, or its doping, pretreatment or contamination", "equation": "SnH₃* → SnH* + H₂(g)", "surface": "H-covered Si(001)-2×1: rows of dimers, eight to a cell. Each dangling bond bears H, except at the reacting site. The site is the two atoms of one dimer (Si and Si), of which the first bears SnH₃ and the second H. In the equation, * marks a group on the surface.", "series": [{"series": "elimination from an adsorbed fragment, as the reaction changes (crystal: Si; face: (001)-2×1; cover of the other sites: H; site: the two atoms of one dimer)", "what_changes": "the reaction", "here": "SnH₃* → SnH* + H₂(g), at the two atoms of one dimer (Si–SnH₃ and Si–H)"}, {"series": "elimination from an adsorbed fragment, as the crystal changes (reaction: SnH₃* → SnH* + H₂(g); face: (001)-2×1; cover of the other sites: H; site: the two atoms of one dimer)", "what_changes": "the crystal", "here": "Si, at the two atoms of one dimer (Si–SnH₃ and Si–H)"}, {"series": "elimination from an adsorbed fragment, as the face changes (reaction: SnH₃* → SnH* + H₂(g); crystal: Si; cover of the other sites: H)", "what_changes": "the face", "here": "(001)-2×1, at the two atoms of one dimer (Si–SnH₃ and Si–H)"}, {"series": "elimination from an adsorbed fragment, as the site's atoms change (reaction: SnH₃* → SnH* + H₂(g); crystal: Si; face: (001)-2×1; cover of the other sites: H; site: the two atoms of one dimer)", "what_changes": "the site's atoms", "here": "at the two atoms of one dimer (Si–SnH₃ and Si–H)"}], "method": {"slab": "The slab has 7 atomic layers, and was built at the bulk's r²SCAN+rVV10 lattice constants. Its lowest two layers are held, as is the underside's ending of H. The top's reconstruction and cover were chosen, and weren't tested against others. For this record DFT relaxed all but the 64 held atoms of the slab's 163 (SnSi₁₁₂H₅₀), in a periodic cell of 15.37 by 15.37 Å at 90° (2.36 nm²) that is 25 Å high.", "dft": "Plane-wave PAW DFT in our DFT code, with a cutoff of 510 eV (around which the plane waves fade out), the single k-point (0.25, 0.25), Gaussian smearing of 0.02 eV and a dipole correction. Each gas is one molecule in a box, at the same cutoff. Structures were converged on r²SCAN+rVV10's own forces, to 0.03 eV/Å unless a doubt says otherwise, by our optimiser, in which a learned potential only chooses the next point. Each energy is then a single point with a search for lower electronic states, magnetic ones included. The values in HSE06-D3(BJ), rev-vdW-DF2, RPBE and ωB97M-V are such single points on r²SCAN+rVV10's structures, and not those methods' own minima or saddles. RPBE has no dispersion term, so can put a state that dispersion binds, as it does a large adsorbed molecule, far too high.", "search": "Paths were searched with the potential PET-MAD (PET-MAD-S 1.6, learned from r²SCAN without spin), with D3(BJ) added. From 3 choices of reacting atoms it relaxed 332 poses with the bonds half made, tried to climb from 48 of them to saddles, and drove the bonds from 30 other starts, and found 38 paths, repeats included. 8 of the lowest paths were then tried in DFT. The record gives one that runs downhill from the gas if there is one, and otherwise the lowest, preferring those without side reactions. Each saddle has a negative curvature in DFT, and was followed down on both sides. A lower path, or another reaction altogether, may exist.", "clusters": "A value “on a cluster” is the slab's in ωB97M-V, plus the named method's less ωB97M-V's on H16Si9Sn, which is cut from each structure around the reacting atoms, with H on its 12 cut bonds. A gas is its own cluster. Those runs are our DFT code's, all-electron and scalar-relativistic, with the functionals in x2c-TZVPPall with added diffuse functions, and with no counterpoise correction. CCSD(T) is on restricted Hartree–Fock orbitals, with a frozen core and frozen natural orbitals, in x2c-TZVPPall, and MP2 adds the step to x2c-QZVPPall with diffuse functions, without extrapolating. Whatever the cluster leaves out, such as most of a molecule's binding by dispersion, stays the hybrid's. As a test of the cut, the change from r²SCAN+rVV10 to ωB97M-V in the barrier differs by 0.01 eV between cluster and slab, or 1% of that value.", "zero_point_terms": "They are harmonic, from the vibrations of 5 atoms at and around the reacting bonds, with all the others held. Each is for r²SCAN+rVV10's own states, and needn't suit a method whose value is between others.", "warnings": "The optimiser's points go through the program's interface for dynamics, which can warn of a trajectory's energy whenever the search jumps to an unrelated structure. A real change of electronic state at a given structure shows against its single point, and is then listed as a doubt."}, "known_errors": ["This sort of step hasn't been checked against measurements. Where 17 of our saddles' energies from the gas were set against experiments, mostly for small molecules on silicon and metals, r²SCAN+rVV10 was off by 0.38 eV on average (70% of their mean size), and too low in 16. On the same structures the error was 0.30 eV (55%) in rev-vdW-DF2, 0.28 eV (51%) in RPBE.", "In 94 random steps of this kind, a second search with two to four times the tries found a path more than 0.1 eV lower, or one with no barrier, in 6, where barriers averaged 1.0 eV. Six slower ones hadn't ended, and neither search can find a mechanism that wasn't among its routes.", "On our structures, mostly of non-metals, VASP's single points repeated 133 of r²SCAN+rVV10's barriers to 0.008 eV on average (1% of their mean size), and 159 reaction energies to 0.012 eV (1%). A finer k-mesh moved such values by under 0.01 eV on average (under 1%), and by 0.17 eV at most.", "Energies are electronic ones, extrapolated to no smearing, with no zero-point, thermal or entropy terms and no spin–orbit coupling. They hold for this slab and coverage, and the slab's size wasn't varied for this case."], "doubts": ["Some of these results are doubtful; see the notes after them."], "reacting_bonds": {"site_and_mechanism": "the group's H leaves with one of its own H atoms", "bonds_to_form": ["H162–H161"], "bonds_to_break": ["Sn160–H162", "Sn160–H161"]}, "outcome": "One saddle was found on the path.", "values": [{"quantity": "barrier", "definition": "The energy of the saddle less that of the surface before the step. The path itself starts 0.93 eV above the latter, and no barrier between those two was calculated.", "eV": {"r²SCAN+rVV10": 1.33, "CCSD(T) on a cluster": 1.49, "HSE06-D3(BJ)": 1.42, "rev-vdW-DF2": 1.16, "RPBE": 1.22, "ωB97M-V": 1.56}, "agreement": "The slab's 4 methods with dispersion span 0.40 eV, or 30% of r²SCAN+rVV10's value.", "zero_point_term_to_add_eV": {"r²SCAN+rVV10": -0.08}}, {"quantity": "reverse barrier", "definition": "The energy of the saddle less that of the path's end.", "eV": {"r²SCAN+rVV10": 0.75, "CCSD(T) on a cluster": 0.94, "HSE06-D3(BJ)": 0.82, "rev-vdW-DF2": 0.78, "RPBE": 0.79, "ωB97M-V": 0.93}, "agreement": "The slab's 4 methods with dispersion span 0.18 eV, or 24% of r²SCAN+rVV10's value.", "zero_point_term_to_add_eV": {"r²SCAN+rVV10": -0.03}}, {"quantity": "reaction energy", "definition": "The energy of the products apart less that of the surface before the step. It's negative where the step releases energy. The surface after was relaxed from this path's end, and may not be in its lowest form.", "eV": {"r²SCAN+rVV10": 0.65, "CCSD(T) on a cluster": 0.63, "HSE06-D3(BJ)": 0.7, "rev-vdW-DF2": 0.45, "RPBE": 0.42, "ωB97M-V": 0.74}, "agreement": "The slab's 4 methods with dispersion agree on the sign, and span 0.29 eV, or 45% of r²SCAN+rVV10's value. RPBE, without dispersion, has the same sign as r²SCAN+rVV10.", "zero_point_term_to_add_eV": {"r²SCAN+rVV10": -0.1}}, {"quantity": "reaction energy before anything leaves", "definition": "The energy of the path's end less that of the surface before the step.", "eV": {"r²SCAN+rVV10": 0.58, "CCSD(T) on a cluster": 0.54, "HSE06-D3(BJ)": 0.6, "rev-vdW-DF2": 0.39, "RPBE": 0.43, "ωB97M-V": 0.63}, "agreement": "The slab's 4 methods with dispersion agree on the sign, and span 0.24 eV, or 41% of r²SCAN+rVV10's value. RPBE, without dispersion, has the same sign as r²SCAN+rVV10.", "zero_point_term_to_add_eV": {"r²SCAN+rVV10": -0.05}}, {"quantity": "desorption energy of what leaves", "definition": "The energy of the products apart less that of the path's end. It includes the surface's relaxation afterwards, and no barrier to it was searched for.", "eV": {"r²SCAN+rVV10": 0.07, "CCSD(T) on a cluster": 0.08, "HSE06-D3(BJ)": 0.1, "rev-vdW-DF2": 0.07, "RPBE": -0.01, "ωB97M-V": 0.11}, "agreement": "The slab's 4 methods with dispersion agree on the sign, and span 0.04 eV.", "zero_point_term_to_add_eV": {"r²SCAN+rVV10": -0.05}}], "rate_constants": {"about": "log₁₀ of rates in s⁻¹ over one saddle at one site, by harmonic transition-state theory. Each takes its method's energies, and r²SCAN+rVV10's quantum vibrations of the atoms that the zero-point terms cover, with those under 50 cm⁻¹ raised to that. The spread is that of the methods with dispersion. It isn't the whole error, since tunnelling, other paths, anharmonic motion and the other atoms' entropy are left out. None is given where a barrier is too low for the theory, or from a molecule that the method binds by under 3kT. They haven't been checked against measurements, and aren't rates of growth or etching.", "tables": [{"of": "From the surface before the step over the saddle.", "rates": [{"celsius": 400, "log10_per_second": {"r²SCAN+rVV10": 3.3, "CCSD(T) on a cluster": 2.1, "HSE06-D3(BJ)": 2.6, "rev-vdW-DF2": 4.5, "RPBE": 4.1, "ωB97M-V": 1.5}, "spread_in_decades": 3.0}, {"celsius": 600, "log10_per_second": {"r²SCAN+rVV10": 5.5, "CCSD(T) on a cluster": 4.6, "HSE06-D3(BJ)": 5.0, "rev-vdW-DF2": 6.4, "RPBE": 6.1, "ωB97M-V": 4.1}, "spread_in_decades": 2.3}, {"celsius": 800, "log10_per_second": {"r²SCAN+rVV10": 6.9, "CCSD(T) on a cluster": 6.1, "HSE06-D3(BJ)": 6.5, "rev-vdW-DF2": 7.6, "RPBE": 7.4, "ωB97M-V": 5.8}, "spread_in_decades": 1.8}, {"celsius": 1000, "log10_per_second": {"r²SCAN+rVV10": 7.8, "CCSD(T) on a cluster": 7.2, "HSE06-D3(BJ)": 7.5, "rev-vdW-DF2": 8.5, "RPBE": 8.2, "ωB97M-V": 6.9}, "spread_in_decades": 1.6}]}]}, "states": {"about": "All of these are r²SCAN+rVV10's, unless a key names another method. An atom's number is its place in the cell, and a bonded neighbour is any atom within about 1.3 times the sum of the covalent radii, which at a saddle can be a mere contact. Energies count from the surface before the step, with any arriving gas far away. An imaginary wavenumber is from DFT's curvature along a direction that the optimiser's model gave, so its size is a lower limit. Stiff vibrations are the harmonic ones above 1300 cm⁻¹, of the atoms around the reacting bonds alone. Bader's charges are left out where their basins were doubtful, and on a slab with covalent bonds between like atoms, where their signs can mislead. Löwdin's are on another scale, and are too positive by the electrons that their orbitals miss, as their mean shows. A slab's gap and edges are those of the whole thin slab at its k-points, surface states and underside included, so they aren't the material's own. Those points omit Γ, so they can overstate even the slab's gap, and serve only to compare states. Where a molecule has no bound empty level, its LUMO is a state of its box. The dipole is the whole cell's, and is positive where its positive end is on top.", "in_order": [{"state": "the surface before the step", "is": "a minimum", "energy_eV": 0.0, "lengths_Å": {"H162–H161": 2.78, "Sn160–H162": 1.71, "Sn160–H161": 1.71}, "stiff_vibrations_per_cm": [1904, 1913, 1915], "bonded_neighbours_Å": {"Sn160": "H161 1.71, H162 1.71, H163 1.71, Si11 2.57", "H161": "Sn160 1.71", "H162": "Sn160 1.71"}, "loewdin_charges_e": {"Sn160": 0.48, "H161": -0.1, "H162": -0.09, "mean of all atoms": 0.04}, "gap_eV": {"r²SCAN+rVV10": 1.98, "HSE06-D3(BJ)": 2.43}, "band_edges_from_the_vacuum_eV": {"r²SCAN+rVV10": {"highest_filled": -5.39, "lowest_empty": -3.42}, "HSE06-D3(BJ)": {"highest_filled": -5.65, "lowest_empty": -3.22}}, "dipole_e_Å": 0.18}, {"state": "the path's start", "is": "a minimum", "energy_eV": 0.93, "lengths_Å": {"H162–H161": 2.4, "Sn160–H162": 2.11, "Sn160–H161": 1.77}, "other_bonds_since_the_reactants": "Si11–H162 formed"}, {"state": "the saddle", "is": "a saddle", "energy_eV": 1.33, "lengths_Å": {"H162–H161": 1.21, "Sn160–H162": 1.96, "Sn160–H161": 1.87}, "angles_deg": {"Sn160–H162–H161": 67, "Sn160–H161–H162": 76}, "imaginary_wavenumber_per_cm": 1094, "stiff_vibrations_per_cm": [1356, 1520, 1699], "bonded_neighbours_Å": {"Sn160": "H163 1.78, H161 1.87, H162 1.96, Si11 2.82", "H161": "Sn160 1.87", "H162": "Si11 1.79, Sn160 1.96"}, "loewdin_charges_e": {"Sn160": 0.24, "H161": -0.07, "H162": 0.07, "mean of all atoms": 0.04}, "gap_eV": {"r²SCAN+rVV10": 1.97, "HSE06-D3(BJ)": 2.43}, "dipole_e_Å": 0.24, "other_bonds_since_the_reactants": "Si11–H162 formed"}, {"state": "the path's end", "is": "a minimum", "energy_eV": 0.58, "lengths_Å": {"H162–H161": 0.75, "Sn160–H162": 2.92, "Sn160–H161": 3.09}, "stiff_vibrations_per_cm": [1689, 4349], "bonded_neighbours_Å": {"Sn160": "H163 1.78, Si11 2.62, Si12 3.07", "H161": "H162 0.75", "H162": "H161 0.75"}, "loewdin_charges_e": {"Sn160": 0.26, "H161": 0.05, "H162": 0.04, "mean of all atoms": 0.04}, "gap_eV": {"r²SCAN+rVV10": 1.92, "HSE06-D3(BJ)": 2.35}, "dipole_e_Å": 0.3, "other_bonds_since_the_reactants": "Si12–Sn160 formed"}, {"state": "the surface after the step", "is": "a minimum", "stiff_vibrations_per_cm": [1684], "bonded_neighbours_Å": {"Sn160": "H163 1.78, Si11 2.63, Si12 3.02"}, "loewdin_charges_e": {"Sn160": 0.25, "mean of all atoms": 0.04}, "gap_eV": {"r²SCAN+rVV10": 1.92, "HSE06-D3(BJ)": 2.34}, "band_edges_from_the_vacuum_eV": {"r²SCAN+rVV10": {"highest_filled": -5.27, "lowest_empty": -3.36}, "HSE06-D3(BJ)": {"highest_filled": -5.48, "lowest_empty": -3.14}}, "dipole_e_Å": 0.27, "other_bonds_since_the_reactants": "Si12–Sn160 formed"}, {"state": "the leaving gas", "is": "a molecule of H₂", "lengths_Å": {"H162–H161": 0.74}, "stiff_vibrations_per_cm": [4430], "bonded_neighbours_Å": {"H161": "H162 0.74", "H162": "H161 0.74"}, "loewdin_charges_e": {"H161": 0.04, "H162": 0.04, "mean of all atoms": 0.04}, "homo_lumo_gap_eV": {"r²SCAN+rVV10": 10.91, "HSE06-D3(BJ)": 11.49}}]}, "structures": {"about": "Positions in Å of the reacting groups and the atoms that hold them, with the vacuum along +z. The slab is periodic in its plane, so two bonded atoms may be printed a cell apart. The minima and saddles are r²SCAN+rVV10's.", "the path's start": "Si11 8.44 7.69 14.93; Si12 10.84 7.67 14.98; Sn160 8.62 8.75 17.77; H161 6.89 8.76 18.15; H162 7.76 7.49 16.30; H163 8.90 7.16 18.47", "the saddle": "Si11 8.39 7.70 14.99; Si12 10.81 7.68 14.97; Sn160 8.18 8.00 17.78; H161 6.54 7.27 17.28; H162 7.17 7.31 16.25; H163 8.79 6.33 17.83", "the path's end": "Si11 8.34 7.69 15.00; Si12 10.75 7.69 14.87; Sn160 9.16 7.73 17.50; H161 6.46 6.54 18.39; H162 6.76 6.11 17.86; H163 9.39 5.98 17.32"}, "notes_on_the_results": {"doubts": ["As relaxed, the path's start differs from the surface as it was built and described: it has gained 1 Si–H bond.", "The path's start lies 0.93 eV above the surface before the step. No path up to it was converged, so a higher saddle may lie there.", "Another proposed path, which might be lower, came to nothing in DFT. It reacted in another way first."]}, "run_times": ["relaxations with the learned potential PET-MAD and D3(BJ) (163 atoms): 41 s on 8 vCPUs (AMD EPYC).", "search for the step's paths with the learned potential PET-MAD and D3(BJ), 2 runs (163 atoms): 2,033 to 3,218 s each on 16 vCPUs (AMD EPYC, Intel Xeon).", "r²SCAN+rVV10 relaxation in our DFT code, with the learned potential PET-MAD choosing the steps, 3 runs (161 to 163 atoms): 52 to 62 s each on 16 vCPUs (AMD EPYC).", "r²SCAN+rVV10 single point in our DFT code, with a search for lower electronic states, 7 runs (161 to 163 atoms): 108 to 889 s each on 16 vCPUs (AMD EPYC, Intel Xeon).", "r²SCAN+rVV10 search for saddles and their ends in our DFT code, with the learned potential PET-MAD choosing the steps, 2 runs (163 atoms): 4,762 to 8,897 s each on 16 vCPUs (AMD EPYC, Intel Xeon).", "search for the lowest product with the learned potential PET-MAD and D3(BJ) (163 atoms): 293 s on 16 vCPUs (AMD EPYC).", "r²SCAN+rVV10 relaxation of a molecule in our DFT code, with the learned potential PET-MAD choosing the steps, 2 runs (2 atoms): 20 to 30 s each on 8 vCPUs (AMD EPYC).", "r²SCAN+rVV10 single point of a molecule in our DFT code, with a search for lower electronic states, 2 runs (2 atoms): 17 to 27 s each on 8 vCPUs (AMD EPYC).", "rev-vdW-DF2 single point of a molecule in our DFT code, with a search for lower electronic states, 2 runs (2 atoms): 13 to 17 s each on 8 vCPUs (AMD EPYC).", "RPBE single point of a molecule in our DFT code, with a search for lower electronic states, 2 runs (2 atoms): 8 to 9 s each on 8 vCPUs (AMD EPYC).", "HSE06-D3(BJ) single point of a molecule in our DFT code, with a search for lower electronic states, 2 runs (2 atoms): 12 to 17 s each on 8 vCPUs (AMD EPYC).", "ωB97M-V single point of a molecule in our DFT code, with a search for lower electronic states, 2 runs (2 atoms): 37 to 48 s each on 8 vCPUs (AMD EPYC).", "rev-vdW-DF2 single point in our DFT code, with a search for lower electronic states, 2 runs (161 to 163 atoms): 85 to 100 s each on 16 vCPUs (AMD EPYC).", "RPBE single point in our DFT code, with a search for lower electronic states, 2 runs (161 to 163 atoms): 68 to 80 s each on 16 vCPUs (AMD EPYC).", "HSE06-D3(BJ) single point in our DFT code, with a search for lower electronic states (163 atoms): 26 s on one H100.", "ωB97M-V single point in our DFT code, with a search for lower electronic states (163 atoms): 69 s on one H100.", "HSE06-D3(BJ) single point in our DFT code, with a search for lower electronic states (161 atoms): 23 s on one H200.", "ωB97M-V single point in our DFT code, with a search for lower electronic states (161 atoms): 63 s on one H200.", "r²SCAN+rVV10 force constants by finite differences in our DFT code, 5 runs (161 to 163 atoms): 222 to 478 s each on 16 vCPUs (AMD EPYC).", "r²SCAN+rVV10 force constants by finite differences in our DFT code, 2 runs (2 atoms): 26 to 36 s each on 8 vCPUs (AMD EPYC).", "rev-vdW-DF2 single points on 3 structures in our DFT code, with a search for lower electronic states (163 atoms): 249 s on 16 vCPUs (AMD EPYC).", "RPBE single points on 3 structures in our DFT code, with a search for lower electronic states (163 atoms): 226 s on 16 vCPUs (AMD EPYC).", "HSE06-D3(BJ) single points on 3 structures in our DFT code, with a search for lower electronic states (163 atoms): 66 s on one H200.", "ωB97M-V single points on 3 structures in our DFT code, with a search for lower electronic states (163 atoms): 175 s on one H200.", "single points of a molecule or a capped cluster in HSE06-D3(BJ), ωB97M-V, r²SCAN+rVV10, in a triple-zeta basis, in our DFT code, 5 runs (2 to 26 atoms): 4 to 59 s each on 8 vCPUs (AMD EPYC).", "CCSD(T) of a molecule or a capped cluster in a triple-zeta basis, with MP2 in a quadruple-zeta one, in our DFT code, 4 runs (24 to 26 atoms): 156 to 323 s each on 32 vCPUs (AMD EPYC, Intel Xeon).", "CCSD(T) of a molecule or a capped cluster in a triple-zeta basis, with MP2 in a quadruple-zeta one, in our DFT code (2 atoms): 3 s on 8 vCPUs (AMD EPYC)."]}